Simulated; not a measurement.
{"formula": "Nb2OsB2", "space_group": "P4/mnc", "property": "orbital make-up of the electronic states", "method": {"name": "r²SCAN, with Löwdin's projections of the states", "program": "our DFT code", "known_error": "In our tests on 61 crystals, our DFT code and VASP agreed within 0.05 eV on a centre and 1 point on a share nine times in ten, but another choice of orbitals often changes a share by 10 to 60% of itself, and typically moves a centre by 0.1 eV, or by 0.3 for an early metal's d and 0.7 for a metal's p."}, "notes": ["Our DFT code projects the states on free atoms' orbitals, made orthogonal by Löwdin's method, and our own script averages over energy, so counts and shares are approximate.", "A shell's centre is the mean energy of the middle 80% of its filled states, over all its element's atoms, and its marks are the means around their 10% and 90% points. Its count includes its share of the bonds, so a formally empty shell has one too.", "Energies are from the Fermi level, and states are counted down to −12 eV, or −17 for Nb 4d and B 2p. A shell may have gaps between its marks, so its centre is a mean and needn't be a level. Weight in a distant band can pull a mark far out, and the centre too.", "Densities of states are of both spins, and are converged to about 5%, except beside narrow peaks and in dips. Those at the Fermi level are averaged over about 0.1 eV, so beside a steep edge they take in its tail.", "The rest of the states lies in shells that aren't named, such as most elements' outer s, or in no orbital, as between the atoms. Most metals' empty p shells aren't projected on, so their neighbours' counts and shares take in part of that weight.", "These states are calculated without spin–orbit coupling, which would split Os 5d."], "values": {"filled_shells": {"Nb 4d": {"electrons_per_atom": 4.1, "centre_eV": -3.67, "lower_mark_eV": -7.5, "upper_mark_eV": -0.9}, "Os 5d": {"electrons_per_atom": 6.8, "centre_eV": -3.69, "lower_mark_eV": -6.1, "upper_mark_eV": -1.3}, "B 2p": {"electrons_per_atom": 2.5, "centre_eV": -4.31, "lower_mark_eV": -7.6, "upper_mark_eV": -2.0}}, "states_at_the_fermi_level_per_eV_per_atom": 0.45, "mean_states_per_eV_per_atom_in_ranges_from_the_fermi_level": {"−1.5 to 0 eV": 0.33, "−0.3 to 0 eV": 0.48, "0 to 0.3 eV": 0.48, "0 to 1.5 eV": 0.5}, "shares_at_the_fermi_level_percent": {"Nb 4d": 58, "Os 5d": 29, "B 2p": 8, "the rest": 5}, "states_at_the_fermi_level_per_eV_per_atom_of_its_element": {"Nb 4d": 0.66, "Os 5d": 0.65, "B 2p": 0.096}}, "structure": {"cell": {"a": 5.899, "c": 6.864}, "sites": [["Nb", "8h", 0.1643, 0.3137, 0], ["Os", "4e", 0, 0, 0.2798], ["B", "8g", 0.114, 0.614, 0.25]], "relaxed_in": "r²SCAN", "starting_structure": "a calculated one from the Materials Project"}, "ground_state": {"method": "r²SCAN", "program": "our DFT code", "energy_above_hull_meV_per_atom": 24, "magnetic_order": "none"}, "notes_on_the_results": {"notes": ["Within 1.5 eV of the Fermi level the density of states, per eV and atom and averaged over about 0.1 eV, is highest (0.67) at the upper end of that range. Within 1.5 eV of the Fermi level it is lowest (0.21) at −0.50 eV."]}, "run_times": {"this_property": ["Our DFT code, r²SCAN single point with density of states (20 atoms, 180 k-points, 1,210-point k-mesh for the density of states): 27 s on 16 vCPUs (AMD EPYC)."]}}